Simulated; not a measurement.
{"formula": "Si3P4", "space_group": "P-43m", "property": "point defect", "of": {"defect": "N on P's site"}, "method": {"name": "r²SCAN supercell at one k-point, searched from several starting structures in PBEsol, corrected for its size, and set against HSE06's band edges", "program": "VASP 6.6.1, with our DFT code for the band edges and the permittivity, and pydefect 0.10.1 for the correction"}, "notes": ["N₂ is taken as no richer than at 1000 K and 1 bar, and all else is at 0 K."], "caution": "Some of these results are doubtful; see the notes after them.", "values": {"host_band_gap_eV": 1.02, "stable_charges": [0], "transition_levels": [], "formation_energy_with_fermi_level_at_valence_band_top_eV": {"+1": 1.85, "0": 1.68}, "formation_energy_with_fermi_level_in_mid_gap_eV": 1.68, "growth_for_these_energies": {"favours_the_defect": "most", "chemical_potentials_from_elements_at_0_K_eV": {"N": -2.06, "P": -0.11}, "in_equilibrium_with": ["the phases into which the crystal would decompose, in its place", "solid SiP from the Materials Project", "solid SiP₂ from the Materials Project", "solid Si₃N₄ from the Materials Project"]}}, "structure": {"cell": {"a": 5.083}, "sites": [["Si", "3c", 0, 0.5, 0.5], ["P", "4e", 0.2274, 0.2274, 0.2274]], "relaxed_in": "r²SCAN", "starting_structure": "a calculated one from the Alexandria database"}, "ground_state": {"method": "r²SCAN", "program": "our DFT code", "energy_above_hull_meV_per_atom": 31, "magnetic_order": "none"}, "notes_on_the_results": {"notes": ["Charges from +2 to −2 were calculated, in a supercell of 56 atoms whose images lie 10.2 Å apart. There, at one mean-value k-point, away from Γ, VASP relaxed 16 defect structures with PBEsol, and then, with r²SCAN, the best at each charge that the defect held. A relaxation stops, often at its first step in the second functional, once it is predicted to gain under 4 meV more in the first or 8 meV in the second, and that gain is counted. One that runs out of steps may have up to 50 meV left. The size correction (after Kumagai and Oba) uses a static permittivity of 13.1.", "Aligned by the mean electrostatic potential, HSE06's valence-band top lies 0.31 eV below r²SCAN's, and its conduction-band bottom 0.08 eV above r²SCAN's, whose gap is 0.63 eV with the supercell's settings. Unless it is said below, a deep level stays put while those edges move, so its depth changes by that edge's shift.", "The defect is neutral at every Fermi level, with no level in the gap. No positive state was found to be stable in the gap (though the crossing (+1/0) lies only 0.17 eV inside the valence band).", "At a charge of 0, it has 3 Si at 1.82 Å, where P had 3 Si at 2.27 Å, and lies 0.6 Å off the site.", "These energies put the crystal 31 meV per atom above its competing phases of other formulas, so it is taken as level with them, which narrows the chemical potentials' range or fixes them.", "With the Fermi level at the valence-band top, the formation energy is 4.02 eV at a charge of +2. By these runs that charge is never stable, and in a larger cell the defect may not keep it.", "At a charge of +1, where it isn't stable, the last carriers may be the band's own, which only so small a cell holds near the defect. An electron that might trap itself beside it wasn't sought. Only the nearest neighbours are listed, so longer bonds may be left out.", "The remaining notes are on the crystal's structure and ground state.", "At its size, the gap in r²SCAN is typically 20 to 40% too narrow, by our tests, and can be under half the real one."], "on_the_method": {"known_error": "This sort of defect wasn't checked systematically, but donors' levels deeper than 0.1 eV were 0.4 eV from measured ones on average, and anion vacancies' 0.6 eV; formation energies were 0.5 eV off for Schottky and Frenkel pairs, nearly all in halides, and a like calculation of neutral oxygen vacancies was 0.8 eV off."}}, "run_times": {"this_property": ["Our DFT code, r²SCAN single point (7 atoms, 5×5×5 k-mesh): 3 s on 4 vCPUs (Intel Xeon 6975P-C).", "Our DFT code, HSE06 single point with band energies (7 atoms, 108 k-points, bands at 2 k-points): 15 s on 16 vCPUs (AMD EPYC).", "Our DFT code, r²SCAN single point with band energies (7 atoms, 128 k-points, bands at 4 k-points): 4 s on 4 vCPUs (AMD EPYC).", "Our DFT code, r²SCAN DFPT Γ-point phonons, permittivity and Born charges with their ground state (7 atoms, 500 k-points, 14×14×14 k-mesh for the density and further k-points of its own for the field's response): 45 s on 16 vCPUs (AMD EPYC).", "pydefect, finite-size charge corrections, 15 runs: 2 to 3 s each on 4 vCPUs, summing to 31 s.", "Its runs, timed or not, include those on the perfect crystal, and any on an element, but not those behind its hull of competing phases."]}}